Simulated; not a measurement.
{"material": "amorphous SiO₂/largely crystalline HfO₂ with an oxide layer of 75% Ge and 25% Ca", "family": "dipole layers between amorphous silica and largely crystalline hafnia", "design": {"dopant": "Ge", "codopant": "Ca", "share": 25}, "added_cations_1e14_per_cm2": {"Ca": 1.81, "Ge": 5.44}, "method": "Learned potentials made this structure. NEP89 quenched the two films, and PET-MAD relaxed them, and then, with every mass set to 25 u, melted the middle of the stack at 5000 K, held it at 3200 K for 4.5 ps, cooled it to 1400 K in 9 ps and then to 100 K, and relaxed it. r²SCAN at 500 eV (PAW, Γ point, dipole correction) then relaxed it for up to 12 steps, towards 0.12 eV/Å. Atoms tagged 0 stayed where the potentials put them, and those tagged 2 moved as one body. The undoped stacks' and crystalline oxides' values were calculated beforehand in the DFT code, with the same PAW files. A threshold shift is the vacuum step of a blank, which is the same stack with a layer of HfO₂, less this stack's.", "check_against_measurements": "This method missed its check: for six elements, differences between mean shifts were 0.32 V off, where 0.25 was allowed and predicting no change gives 0.44. That supports a large change's direction, and not its size. The other quantities are unchecked. No measured shift was compared for Ca. No measured shift was compared for Ge.", "limits": "There is no silicon channel, gate metal or fixed charge, and the layer was put at the interface by hand. The potentials have no explicit long-range electrostatics. PET-MAD's energies favour large dipoles more than r²SCAN's do, so it probably exaggerates differences between layers. The slab's free faces can set its gap. The melt's height is fixed by an assumed volume for each oxide, which the added thickness mostly repeats.", "note": "This is one small glass. Its step scatters from glass to glass by 0.6 to 1.2 V, depending on the layer, so only the mean of many is a prediction. A state's shares are as the DFT code divides it among the atoms, and another division would give other shares.", "zero_of_the_shifts": "The blank only adds HfO₂ to HfO₂, which should shift nothing, yet its vacuum step lies 0.26 ± 0.05 V from that of the stack with no layer, for an unknown cause. So the zero of these shifts is unsure by about that much, and those from the blank were mostly more negative than the measured ones. This layer's mean shift is negative from the blank and positive from the stack with no layer, so the calculation doesn't show which way it moves a threshold.", "threshold_shift_of_all_cells_V": {"mean": -0.26, "standard_error": 0.087, "cells": 128, "mean_from_the_stack_with_no_layer": 0.005}, "r2SCAN": {"vacuum_step_hafnia_less_silica_eV": -2.467, "slab_gap_eV": 2.628, "highest_filled_state_shares": {"O": 0.97, "Si": 0.02, "Hf": 0.0, "Ge": 0.0, "Ca": 0.01}, "lowest_empty_state_shares": {"O": 0.39, "Si": 0.0, "Hf": 0.6, "Ge": 0.0, "Ca": 0.0}, "threshold_shift_V": 0.676, "largest_force_left_eV_per_angstrom": 0.075, "dopants": {"Ca": {"effective_coordination_number": 4.69, "oxygen_bond_angstrom": 2.324, "share_of_its_oxygens_on_Si": 0.64, "share_of_its_oxygens_on_Hf": 0.36}, "Ge": {"effective_coordination_number": 3.92, "oxygen_bond_angstrom": 1.798, "share_of_its_oxygens_on_Si": 0.38, "share_of_its_oxygens_on_Hf": 0.52}}, "Si_O_Si_bridges": 41, "oxygens_on_one_Si": 15, "O_O_bonds": 1}, "structure_from_the_learned_potentials": {"cell_angstrom": [10.5, 10.5, 29.0], "elements": "O O Si O Si O Si O O O O Si O Si O O Si O O O O O O Si O O O O Si O O O Si Si Si O O Si O O Si O Si O O Si Si O O Si O Si Si O Si Si O O O O O O O O O O O Si O O Si Si Hf O O Hf O Hf Hf O O O O O O Hf O Hf O O O O O Hf Hf O Hf Hf O O Hf Hf O O Hf Hf Hf O O Hf O Hf O O O O O O Hf Hf O O O Hf O Hf O O O O O O O O O O O O Hf O O O Hf Hf Ge O Ge O Ge O O O Ca O O O Ge O O Ca O O Ge Ge O O", "tags": "1110001100010010101011111100111101111010010011000101000010111001101101012222221122122222112122221221112112112121112222121212112111211111211211211111111111111111111111", "positions_angstrom": [[7.038, 2.688, 10.299], [3.27, 5.286, 10.152], [0.722, 4.572, 12.299], [10.055, 2.446, 9.029], [4.059, 4.326, 6.079], [10.076, 6.903, 7.871], [2.482, 6.515, 10.779], [6.823, 0.993, 12.277], [9.13, 8.247, 5.993], [6.52, 6.773, 7.834], [8.006, 0.011, 5.925], [5.023, 8.053, 11.448], [5.602, 4.932, 6.014], [1.937, 6.441, 5.772], [1.433, 7.273, 9.805], [5.473, 0.71, 6.662], [6.135, 5.365, 12.21], [7.048, 4.171, 8.066], [7.443, 5.169, 13.18], [9.766, 10.467, 7.778], [8.697, 0.7, 10.321], [5.554, 8.081, 9.928], [4.363, 0.177, 10.056], [2.981, 1.017, 9.594], [4.686, 3.386, 9.358], [10.182, 4.99, 13.446], [3.003, 5.303, 5.233], [2.064, 6.485, 7.397], [8.837, 8.353, 11.208], [9.377, 7.129, 12.177], [1.445, 4.38, 8.598], [5.003, 4.464, 12.975], [3.913, 1.186, 6.506], [3.531, 7.242, 15.947], [6.234, 3.824, 9.509], [5.231, 9.392, 12.335], [1.699, 5.883, 12.123], [9.46, 9.825, 6.288], [6.316, 5.047, 10.633], [7.665, 1.368, 8.119], [1.809, 9.397, 6.029], [8.112, 7.837, 9.854], [6.841, 5.403, 7.011], [6.835, 9.361, 8.038], [5.828, 6.938, 12.316], [0.729, 3.368, 9.561], [6.793, 7.977, 8.893], [0.389, 10.054, 5.504], [3.007, 0.001, 5.796], [6.647, 10.0, 12.871], [3.948, 2.685, 5.787], [3.146, 4.086, 9.038], [1.074, 7.456, 8.232], [0.328, 6.162, 5.466], [9.141, 1.09, 8.794], [9.542, 6.713, 6.344], [0.501, 0.9, 12.09], [3.537, 4.511, 7.56], [3.807, 1.157, 11.104], [6.725, 9.985, 14.47], [0.168, 4.186, 10.843], [3.166, 1.264, 7.951], [1.465, 8.93, 7.592], [8.868, 2.61, 12.184], [3.493, 7.576, 11.403], [2.218, 7.992, 5.267], [10.178, 9.143, 10.829], [7.847, 1.733, 11.276], [8.254, 5.712, 6.231], [1.68, 0.072, 9.954], [6.946, 0.243, 7.168], [0.957, 10.027, 11.323], [9.845, 8.728, 23.329], [2.841, 2.231, 21.76], [8.09, 4.635, 23.756], [8.093, 0.82, 22.241], [9.839, 2.233, 21.758], [4.592, 0.82, 22.244], [3.029, 7.077, 19.463], [8.137, 8.72, 19.818], [2.841, 7.478, 21.744], [1.093, 9.872, 23.761], [7.859, 6.1, 20.19], [8.096, 9.877, 23.762], [9.843, 4.951, 21.941], [6.343, 8.729, 23.333], [6.341, 10.205, 21.952], [1.094, 6.066, 22.224], [9.911, 10.146, 18.945], [9.511, 7.769, 17.874], [4.589, 9.876, 23.767], [1.376, 1.012, 20.078], [9.848, 7.479, 21.741], [2.843, 3.484, 23.342], [6.342, 3.487, 23.337], [8.09, 2.191, 23.713], [2.982, 2.965, 19.752], [9.841, 3.485, 23.34], [9.844, 10.205, 21.945], [2.19, 8.019, 15.364], [6.314, 1.892, 19.394], [4.341, 2.265, 16.483], [4.594, 2.189, 23.717], [0.174, 5.372, 17.349], [6.243, 7.927, 19.585], [1.093, 0.82, 22.24], [9.978, 1.689, 19.526], [0.877, 6.364, 19.973], [1.092, 7.43, 23.7], [2.729, 9.911, 15.851], [1.093, 4.629, 23.757], [10.193, 8.207, 19.792], [5.42, 3.926, 16.044], [4.022, 10.198, 17.434], [6.343, 4.952, 21.936], [8.095, 7.436, 23.695], [6.338, 2.231, 21.757], [2.844, 4.949, 21.943], [2.898, 10.3, 19.075], [8.093, 6.069, 22.222], [1.496, 10.323, 17.343], [4.594, 4.633, 23.758], [8.05, 1.086, 20.098], [2.842, 8.727, 23.332], [9.716, 1.864, 14.711], [5.826, 10.002, 16.225], [1.088, 2.186, 23.714], [4.763, 6.224, 20.177], [8.774, 10.181, 16.494], [0.755, 3.458, 19.72], [6.345, 7.482, 21.743], [7.477, 3.409, 18.938], [1.674, 8.714, 19.581], [10.072, 2.14, 17.651], [3.241, 7.046, 17.512], [4.647, 8.416, 15.708], [4.596, 7.435, 23.695], [4.309, 8.72, 19.596], [6.42, 5.01, 19.379], [2.842, 10.203, 21.948], [1.228, 3.16, 12.941], [4.361, 1.021, 20.057], [4.593, 6.068, 22.222], [10.414, 0.818, 16.273], [4.47, 4.441, 14.656], [7.85, 9.145, 12.198], [8.837, 6.106, 13.53], [9.277, 6.933, 14.998], [8.524, 9.353, 18.025], [1.499, 0.559, 14.865], [5.982, 1.382, 17.393], [4.307, 0.681, 15.172], [2.923, 1.425, 13.208], [2.692, 4.902, 18.976], [6.734, 9.206, 17.87], [4.948, 3.502, 19.625], [10.247, 2.078, 13.112], [6.262, 6.555, 18.175], [2.257, 2.637, 9.858], [0.931, 7.618, 13.588], [2.993, 2.179, 17.958], [1.761, 9.257, 12.453], [0.911, 4.942, 18.822], [8.985, 6.122, 16.861], [3.72, 5.974, 14.988], [3.362, 3.094, 14.797]]}, "structure_after_r2SCAN": {"cell_angstrom": [10.5, 10.5, 29.0], "elements": "O O Si O Si O Si O O O O Si O Si O O Si O O O O O O Si O O O O Si O O O Si Si Si O O Si O O Si O Si O O Si Si O O Si O Si Si O Si Si O O O O O O O O O O O Si O O Si Si Hf O O Hf O Hf Hf O O O O O O Hf O Hf O O O O O Hf Hf O Hf Hf O O Hf Hf O O Hf Hf Hf O O Hf O Hf O O O O O O Hf Hf O O O Hf O Hf O O O O O O O O O O O O Hf O O O Hf Hf Ge O Ge O Ge O O O Ca O O O Ge O O Ca O O Ge Ge O O", "tags": "1110001100010010101011111100111101111010010011000101000010111001101101012222221122122222112122221221112112112121112222121212112111211111211211211111111111111111111111", "positions_angstrom": [[7.07, 2.741, 10.3], [3.302, 5.292, 10.141], [0.756, 4.558, 12.299], [10.055, 2.446, 9.029], [4.059, 4.326, 6.079], [10.076, 6.903, 7.871], [2.494, 6.512, 10.765], [6.818, 1.007, 12.22], [9.13, 8.247, 5.993], [6.52, 6.773, 7.834], [8.006, 0.011, 5.925], [5.019, 8.046, 11.44], [5.602, 4.932, 6.014], [1.937, 6.441, 5.772], [1.418, 7.242, 9.805], [5.473, 0.71, 6.662], [6.164, 5.362, 12.127], [7.048, 4.171, 8.066], [7.488, 5.174, 13.074], [9.766, 10.467, 7.778], [8.696, 0.703, 10.313], [5.569, 8.081, 9.934], [4.516, 0.26, 9.983], [3.058, 1.005, 9.586], [4.693, 3.376, 9.355], [10.223, 5.048, 13.424], [3.003, 5.303, 5.233], [2.064, 6.485, 7.397], [8.886, 8.356, 11.103], [9.429, 7.164, 12.114], [1.468, 4.347, 8.612], [5.114, 4.359, 12.88], [3.913, 1.186, 6.506], [3.725, 7.237, 15.731], [6.237, 3.834, 9.485], [5.238, 9.389, 12.318], [1.752, 5.85, 12.115], [9.46, 9.825, 6.288], [6.322, 5.102, 10.549], [7.665, 1.368, 8.119], [1.809, 9.397, 6.029], [8.145, 7.792, 9.786], [6.841, 5.403, 7.011], [6.835, 9.361, 8.038], [5.796, 6.913, 12.31], [0.756, 3.328, 9.571], [6.793, 7.977, 8.893], [0.389, 10.054, 5.504], [3.007, 0.001, 5.796], [6.687, 9.995, 12.758], [3.948, 2.685, 5.787], [3.157, 4.08, 9.04], [1.074, 7.456, 8.232], [0.328, 6.162, 5.466], [9.141, 1.09, 8.794], [9.542, 6.713, 6.344], [0.627, 0.945, 11.91], [3.537, 4.511, 7.56], [3.941, 1.189, 11.05], [6.911, 9.942, 14.338], [0.203, 4.154, 10.854], [3.166, 1.264, 7.951], [1.465, 8.93, 7.592], [8.909, 2.594, 12.162], [3.48, 7.611, 11.37], [2.218, 7.992, 5.267], [10.198, 9.178, 10.694], [7.862, 1.756, 11.248], [8.254, 5.712, 6.231], [1.848, -0.042, 9.954], [6.946, 0.243, 7.168], [1.004, 9.98, 11.266], [10.03, 8.546, 23.068], [3.026, 2.048, 21.499], [8.275, 4.452, 23.495], [8.278, 0.638, 21.98], [10.024, 2.051, 21.496], [4.777, 0.638, 21.983], [3.231, 6.946, 19.214], [8.355, 8.566, 19.63], [3.026, 7.296, 21.483], [1.278, 9.69, 23.5], [7.946, 5.936, 19.903], [8.281, 9.695, 23.501], [10.028, 4.769, 21.68], [6.528, 8.547, 23.072], [6.526, 10.023, 21.69], [1.28, 5.884, 21.963], [10.114, 10.028, 18.706], [9.666, 7.629, 17.663], [4.774, 9.694, 23.505], [1.555, 0.875, 19.844], [10.033, 7.297, 21.48], [3.028, 3.302, 23.081], [6.527, 3.305, 23.076], [8.276, 2.009, 23.452], [3.164, 2.843, 19.524], [10.026, 3.303, 23.078], [10.029, 10.023, 21.684], [2.37, 8.004, 15.195], [6.52, 1.77, 19.175], [4.512, 2.229, 16.346], [4.779, 2.007, 23.456], [0.404, 5.286, 17.058], [6.447, 7.797, 19.362], [1.278, 0.637, 21.978], [10.161, 1.566, 19.292], [1.053, 6.208, 19.707], [1.278, 7.248, 23.438], [2.934, 9.902, 15.606], [1.278, 4.446, 23.496], [10.398, 8.059, 19.549], [5.565, 3.95, 15.993], [4.212, 10.148, 17.214], [6.528, 4.77, 21.675], [8.281, 7.254, 23.434], [6.523, 2.049, 21.496], [3.03, 4.767, 21.682], [3.074, 10.175, 18.836], [8.278, 5.887, 21.961], [1.694, 10.187, 17.121], [4.779, 4.451, 23.497], [8.24, 0.918, 19.852], [3.028, 8.545, 23.071], [9.757, 1.631, 14.567], [6.024, 9.977, 16.07], [1.274, 2.004, 23.453], [4.98, 6.07, 19.894], [8.959, 10.021, 16.299], [0.953, 3.343, 19.48], [6.53, 7.3, 21.482], [7.699, 3.269, 18.733], [1.864, 8.572, 19.341], [10.258, 2.05, 17.434], [3.45, 6.953, 17.281], [4.834, 8.405, 15.498], [4.781, 7.253, 23.434], [4.494, 8.588, 19.36], [6.582, 4.895, 18.926], [3.028, 10.021, 21.687], [1.238, 3.157, 12.978], [4.551, 0.896, 19.82], [4.778, 5.886, 21.961], [10.587, 0.691, 16.104], [4.634, 4.432, 14.573], [7.848, 9.14, 12.037], [8.853, 6.134, 13.436], [9.256, 6.937, 14.935], [8.698, 9.238, 17.846], [1.702, 0.625, 14.718], [6.176, 1.34, 17.177], [4.525, 0.699, 14.999], [3.046, 1.585, 13.08], [2.893, 4.774, 18.708], [6.902, 9.219, 17.77], [5.135, 3.379, 19.287], [10.309, 2.001, 13.009], [6.451, 6.549, 17.846], [2.276, 2.598, 9.886], [0.936, 7.517, 13.605], [3.112, 2.034, 17.76], [1.65, 9.172, 12.462], [1.115, 4.804, 18.527], [9.145, 5.986, 16.682], [3.904, 5.986, 14.754], [3.494, 3.119, 14.745]]}, "run_times": ["melt and quench of 2 cells with the learned potential PET-MAD, 64 runs (166 atoms): 2,285 to 4,811 s each on 4 vCPUs (AMD EPYC, Intel Xeon).", "r²SCAN relaxation, 128 runs (166 atoms): 95 to 694 s each on 16 vCPUs (AMD EPYC, Intel Xeon).", "HSE06 single point, 4 runs (166 atoms): 393 to 558 s each on 16 vCPUs (AMD EPYC)."]}